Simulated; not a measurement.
{"fragment": "SiF4", "formula": "SiF4", "face": "Ir(211)", "about": "Part of a network of reactions for the thermal atomic layer deposition of Ir on itself. The slab was cut from the crystal at rev-vdW-DF2's lattice (a = 3.859 Å), and is 8.5 Å thick, with its lowest 50% of atoms held. It has (111) terraces three atoms wide, between (100) steps. In rev-vdW-DF2's tests of this slab with Cl, CO and an adatom, a finer k-mesh than the energies' moved an energy of adsorption by up to 0.008 eV (0.4%), a wider cell (where the site was the same) by 0.009 eV (0.5%), and more held layers by 0.02 eV (1.2%), where the percentages are of those energies' mean size.", "method": "Plane-wave PAW DFT. rev-vdW-DF2 made the structures and vibrations, from starts that learned potentials proposed, and r²SCAN+rVV10, optB88-vdW and RPBE are single points on those structures. optB88-vdW is close kin to rev-vdW-DF2, so their agreement shows little, and RPBE has no dispersion, so it binds large fragments too weakly. A star marks what is adsorbed. Each fragment is alone in its cell on a clean face, where a film that grows is crowded and rough. Energies are electronic, with no zero-point energy unless they say so. The slab is Ir72, with its lowest 36 atoms held, in a cell of 1.09 nm² by 27.5 Å, with a dipole correction. Its k-mesh is 2×2 shifted for structures and 3×3 shifted for energies, which are extrapolated from a Gaussian smearing of 0.2 eV. Each energy had a search for lower electronic states. rev-vdW-DF2's also tested for a magnet, and the other methods have spin only where it found one. Free molecules and solids were relaxed in rev-vdW-DF2 too, in cells and meshes of their own, and each method has one cutoff for them and the slab. Atoms count as bonded within 1.22 times the sum of their covalent radii plus 0.1 Å, and hollows of different stacking aren't told apart. Wavenumbers are with the slab held still, so by the reduced mass the stretch of a bond to one of its atoms is too low, by up to about half where that atom is much the lighter.", "search": "The learned potential PET-MAD relaxed 112 starts, which were made by bringing the free molecule down onto the face, so a form that lies behind a barrier isn't among them. It then tried 96 changes to the lowest. Another learned potential relaxed 144 more starts. DFT relaxed 5 of the proposed structures.", "known_errors": ["Against 9 binding energies of H, O and small molecules on Ru, Rh and Ir, derived from measurements, the mean absolute error was 0.33 eV (29% of the mean size) in rev-vdW-DF2, 0.49 (43%) in r²SCAN+rVV10, 0.33 (29%) in optB88-vdW and 0.29 (25%) in RPBE. In rev-vdW-DF2, all of them were too strong. RPBE's error is mostly that of NH₃ and two alkanes, which it binds too weakly or not at all. In rev-vdW-DF2, 7 differences between them of over 0.2 eV (0.61 on average) were 25% off, and 100% had the right sign. So rev-vdW-DF2 missed our pass mark (0.2 eV and 25%, with differences under 50% off and 85% right in sign). Trends between faces are barely tested. No measured case had a halogen, a precursor or a large ligand, or was on Mo or a compound.", "A random 75 early fragments were searched again, about three times as hard and from another seed. In rev-vdW-DF2 that found a state over 0.1 eV lower (3% of a mean formation energy) in 6 of them, by at most 0.8 eV. The larger ones among them had had about 50 to 65 starts on PET-MAD, where later ones have 112."], "adsorption_energy_eV": {"reaction": "SiF4(g) → SiF4*", "rev-vdW-DF2": -0.24, "r²SCAN+rVV10": -0.38, "optB88-vdW": -0.33, "RPBE": 0.14, "range": "0.52 eV, 191% of their mean size (0.14 eV without RPBE)", "signs": "differ, but only by RPBE's"}, "formation_energy_eV": {"reaction": "4 HF(g) + SiH4(g) → SiF4* + 4 H2(g)", "rev-vdW-DF2": -5.39, "r²SCAN+rVV10": -5.91, "optB88-vdW": -5.69, "RPBE": -4.5, "range": "1.41 eV, 26% of their mean size (0.52 eV without RPBE)", "signs": "agree"}, "desorption": {"about": "Whole, by detailed balance with an ideal gas, assuming that every collision sticks with no barrier, on 15 sites a nm². It may react sooner. The adsorbate's atoms vibrate harmonically on a rigid slab, with imaginary modes and those under 50 cm⁻¹ raised to that, which understates the entropy of what is loosely bound.", "°C": [200, 300, 400], "rev-vdW-DF2_zero_point_change_on_adsorbing_eV": 0.02, "free_energy_of_adsorption_at_10_Pa_eV": {"rev-vdW-DF2": [0.83, 1.04, 1.24], "r²SCAN+rVV10": [0.7, 0.9, 1.11], "optB88-vdW": [0.74, 0.95, 1.15]}, "log10_rate_constant_per_s": {"rev-vdW-DF2": [12.7, 13.0, 13.1], "r²SCAN+rVV10": [11.3, 11.8, 12.1], "optB88-vdW": [11.8, 12.2, 12.4], "range": [1.4, 1.2, 1.0]}, "unbound_at_this_structure_or_too_weakly_bound_for_a_rate_in": ["RPBE"]}, "in_rev-vdW-DF2": {"bonded": "no bond to the slab", "bonds_to_the_slab_Å": "none, and the nearest contact is 3.17 Å", "own_bonds_Å": {"F1–Si2": 1.58, "Si2–F3": 1.57, "Si2–F4": 1.57, "Si2–F5": 1.57}, "bader_charge_e": -0.06, "bader_charges_e": {"F1": -0.85, "Si2": 3.31, "F3": -0.85, "F4": -0.83, "F5": -0.85}, "work_function_eV": {"clean": 5.53, "with_it": 5.47}, "largest_move_of_a_slab_atom_Å": 0.0, "wavenumbers_cm-1": "10 16 18 33 40 41 249 249 358 364 364 751 961 978 983", "structure_Å": "F1 0.00 0.00 2.96; Si2 0.99 1.21 3.14; F3 0.38 2.50 2.49; F4 1.20 1.46 4.68; F5 2.38 0.87 2.48"}, "run_times": ["a search for a fragment's poses with the learned potential PET-MAD (77 atoms): 403 s on 16 vCPUs (AMD EPYC).", "relaxations with a learned potential, and not DFT (77 atoms): 19 s on one shared H100.", "rev-vdW-DF2 relaxation of a slab, 6 runs (72 to 77 atoms): 37 to 891 s each on 16 vCPUs (AMD EPYC, Intel Xeon).", "rev-vdW-DF2 single point on a slab, with a search for lower electronic states, 3 runs (72 to 77 atoms): 43 to 556 s each on 16 vCPUs (AMD EPYC, Intel Xeon).", "r²SCAN+rVV10 single point on a slab, with a search for lower electronic states, 2 runs (72 to 77 atoms): 245 to 302 s each on 16 vCPUs (AMD EPYC).", "optB88-vdW single point on a slab, with a search for lower electronic states, 2 runs (72 to 77 atoms): 56 to 76 s each on 16 vCPUs (AMD EPYC).", "RPBE single point on a slab, with a search for lower electronic states, 2 runs (72 to 77 atoms): 49 to 53 s each on 16 vCPUs (AMD EPYC).", "rev-vdW-DF2 force constants of an adsorbate by finite differences in the DFT code (77 atoms): 690 s on 16 vCPUs (Intel Xeon)."]}